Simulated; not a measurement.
{"formula": "BaSi7N10", "space_group": "Pc", "property": "surface energy and band edges", "of": {"face": "(0 0 1)", "terminations": ["N (out of BaN), with Si at 0.14 Å beneath it as cut", "Ba (out of BaN), with N at 0.37 Å beneath it as cut"]}, "method": {"name": "r²SCAN on a slab", "program": "dft"}, "notes": ["The cut shares one plane's atoms unevenly between the two sides, and a face that ends in a whole plane can have very different values.", "The slab's two sides differ, so its energy and stress are their means, and any pair of numbers is in the order of the terminations.", "The slab is bare and stoichiometric. A learned potential (PET-OMat) chose its cut.", "The remaining notes are on the crystal's structure and ground state.", "The gap in r²SCAN is typically 20 to 30% too narrow, by our tests."], "caution": "Some of these results are doubtful; see the notes after them.", "values": {"mean_surface_energy_J_per_m2": null, "ionisation_energy_eV": null, "electron_affinity_eV": null}, "structure": {"cell": {"a": 6.873, "b": 6.718, "c": 9.626, "beta": 106.22}, "sites": [["Ba", "2a", 0.0003, 0.0947, 0.0009], ["Si", "2a", 0.1103, 0.3759, 0.3648], ["Si", "2a", 0.2932, 0.3655, 0.6798], ["Si", "2a", 0.4202, 0.0269, 0.3442], ["Si", "2a", 0.476, 0.3713, 0.9851], ["Si", "2a", 0.603, 0.0276, 0.6563], ["Si", "2a", 0.6635, 0.3814, 0.2888], ["Si", "2a", 0.8508, 0.3939, 0.5996], ["N", "2a", 0.0718, 0.3885, 0.5407], ["N", "2a", 0.2154, 0.159, 0.3417], ["N", "2a", 0.2559, 0.4156, 0.8487], ["N", "2a", 0.3913, 0.1324, 0.6963], ["N", "2a", 0.4616, 0.4629, 0.1487], ["N", "2a", 0.5137, 0.1171, 0.0003], ["N", "2a", 0.6379, 0.1307, 0.307], ["N", "2a", 0.6744, 0.4996, 0.9486], ["N", "2a", 0.8009, 0.1678, 0.6546], ["N", "2a", 0.881, 0.4223, 0.2352]], "relaxed_in": "r²SCAN", "starting_structure": "a calculated one from the Materials Project", "slab": {"atoms": 108, "thickness_A": 27.7, "surface_cell": {"a": 6.72, "b": 6.87, "gamma": 90.0}}}, "ground_state": {"method": "r²SCAN", "program": "dft", "energy_above_hull_meV_per_atom": 0, "magnetic_order": "none"}, "notes_on_the_results": {"notes": ["As cut, the slab has an electric field inside, from a polar cut or from charge that passes between its sides, and it wasn't relaxed. Another termination of this face needn't have one. Such a field tilts a slab's levels, and makes its energy depend on its thickness. So its figures are unreliable, and none is given as a value.", "The cut breaks 10.8 Ba–N (2.95 to 3.36 Å) and 8.7 Si–N (1.72 to 1.79 Å) bonds per nm², besides 4.3 Ba–N (3.47 to 3.53 Å) contacts, for the two new faces together."], "on_the_method": {"known_error": "None applies, since it gives no value."}}, "run_times": {"this_property": ["The learned potential PET-OMat, first guess at the structure, which DFT may not use (36 atoms): 25 s on 4 vCPUs (AMD EPYC).", "The learned potential PET-OMat, screening and relaxations of candidate slabs, 6 runs: from 77 s (at most 128 atoms, 1 face) to 9.1 min (at most 128 atoms, 12 faces) on 16 vCPUs, summing to 23 min.", "r²SCAN single point, 24 runs: from 12 s (36 atoms, 36 k-points) to 7.0 min (108 atoms, 72 k-points, cell with vacuum) on 16 vCPUs (AMD EPYC), summing to 52 min.", "r²SCAN single point, 3 runs (36 atoms): from 40 s (3×3×3 k-mesh) to 44 s (30 k-points) on 4 vCPUs (AMD EPYC), summing to 2.1 min.", "r²SCAN relaxation in a fixed cell, 8 runs (cell with vacuum): from 33 s (72 atoms, 6 k-points, 6 steps) to 6.5 min (108 atoms, 24 k-points, 6 steps) on 16 vCPUs, summing to 17 min.", "r²SCAN single point with band energies (108 atoms, 9 k-points, bands at 17 k-points, cell with vacuum): 2.3 min on 16 vCPUs (AMD EPYC).", "r²SCAN single point with band energies, 2 runs (36 atoms, bands at 1 k-point): 26 s (12 k-points) and 38 s (18 k-points) on 4 vCPUs (AMD EPYC).", "HSE06 single point with band energies (36 atoms, 12 k-points, bands at 1 k-point): 40 s on 16 vCPUs (AMD EPYC).", "HSE06 single point, 3 runs (72 atoms, cell with vacuum): from 19 min (4 k-points) to 41 min (6 k-points) on 16 vCPUs (AMD EPYC), summing to 96 min.", "Together these used 51 vCPU-hours.", "These runs were for 7 cuts of its faces together."]}}